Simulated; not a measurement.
{"formula": "Y2SiO4(CO3)", "space_group": "P-1", "property": "Seebeck coefficient against doping and temperature", "of": {"carriers": "holes"}, "method": {"name": "Boltzmann equation at a constant relaxation time, on r²SCAN's bands with spin–orbit coupling", "program": "The DFT code and BoltzTraP2 26.3.1"}, "notes": ["BoltzTraP2 interpolated the bands from 294 k-points that symmetry leaves distinct, and misses further points near the edges by about 2 meV.", "Each mass is that of one parabolic band with as many holes and the same conductivity or Seebeck coefficient.", "The values without an axis are for grains of all orientations side by side. In so low a symmetry the axes are the conductivity's principal ones, which are found anew at each doping and temperature.", "While one sign of carrier conducts, the coefficient depends on how the relaxation time changes with energy, and not on its length. The second set of values has scattering in proportion to the density of states, which in doped crystals missed measurements by more, nearly always falling short, and sometimes had the wrong sign.", "The highest power factor is sought among the dopings of 10¹⁷ to 10²¹ per cm³ that give the coefficient the carriers' own sign, and leave the Fermi level within 0.5 eV of the gap.", "Doping only moves the Fermi level in the static crystal's bands, which is crude at 10²¹ per cm³. Phonon drag and polarons are left out, and whether the crystal can be so doped or so heated isn't calculated.", "The remaining notes are on the crystal's structure and ground state.", "The gap in r²SCAN is typically 20 to 30% too narrow, by our tests."], "caution": "Some of these results are doubtful; see the notes after them.", "values": {"net_doping_per_cm3": [1e+18, 1e+19, 1e+20, 1e+21], "seebeck_coefficient_microvolt_per_K": {"300 K": [742, 544, 346, 152], "600 K": [779, 581, 382, 179], "900 K": [795, 597, 398, 195]}, "seebeck_coefficient_with_scattering_by_density_of_states_microvolt_per_K": {"300 K": [700, 502, 307, 136], "600 K": [784, 585, 388, 194], "900 K": [808, 610, 412, 212]}, "seebeck_coefficient_by_axis_microvolt_per_K": {"best conducting": {"300 K": [737, 539, 341, 150], "600 K": [777, 579, 380, 178], "900 K": [792, 594, 395, 192]}, "second": {"300 K": [746, 548, 350, 151], "600 K": [778, 580, 381, 177], "900 K": [795, 597, 398, 196]}, "third": {"300 K": [780, 582, 384, 182], "600 K": [800, 602, 402, 196], "900 K": [817, 619, 420, 217]}}, "conductivity_over_relaxation_time_1e18_per_ohm_m_s": {"300 K": [0.0044, 0.044, 0.43, 3.8], "600 K": [0.003, 0.03, 0.3, 2.7], "900 K": [0.0023, 0.023, 0.23, 2.1]}, "conductivity_over_relaxation_time_by_axis_1e18_per_ohm_m_s": {"best conducting": {"300 K": [0.0096, 0.096, 0.94, 8.1], "600 K": [0.0063, 0.063, 0.63, 5.7], "900 K": [0.0048, 0.048, 0.47, 4.3]}, "second": {"300 K": [0.0027, 0.027, 0.27, 2.5], "600 K": [0.0019, 0.019, 0.18, 1.7], "900 K": [0.0014, 0.014, 0.14, 1.3]}, "third": {"300 K": [0.00088, 0.0088, 0.087, 0.86], "600 K": [0.00075, 0.0075, 0.074, 0.7], "900 K": [0.00063, 0.0063, 0.062, 0.58]}}, "fermi_level_below_the_valence_band_top_eV": {"300 K": [-0.17, -0.11, -0.05, 0.02], "600 K": [-0.39, -0.27, -0.15, -0.02], "900 K": [-0.61, -0.44, -0.26, -0.07]}, "conductivity_mass_in_electron_masses": {"300 K": [6.4, 6.4, 6.5, 7.4], "600 K": [9.4, 9.4, 9.5, 10], "900 K": [12, 12, 12, 14]}, "seebeck_mass_in_electron_masses": {"300 K": [6.9, 6.8, 6.8, 6.2], "600 K": [4.6, 4.6, 4.5, 4.0], "900 K": [3.5, 3.4, 3.4, 3.1]}, "highest_power_factor_over_relaxation_time_1e10_W_per_m_K2_s": {"300 K": 9.2, "600 K": 8.7, "900 K": 7.9}, "doping_at_that_power_factor_per_cm3": {"300 K": 7e+20, "600 K": 8e+20, "900 K": 1e+21}, "seebeck_coefficient_at_that_power_factor_microvolt_per_K": {"300 K": 181, "600 K": 197, "900 K": 198}, "gap_of_these_bands_eV": 5.58}, "structure": {"cell": {"a": 6.464, "b": 6.579, "c": 6.654, "alpha": 95.62, "beta": 116.35, "gamma": 92.57}, "sites": [["Y", "2i", 0.2437, 0.3317, 0.3113], ["Y", "2i", 0.2489, 0.0858, 0.7983], ["Si", "2i", 0.2365, 0.842, 0.2587], ["C", "2i", 0.3054, 0.5891, 0.7666], ["O", "2i", 0.0204, 0.2483, 0.9377], ["O", "2i", 0.1567, 0.7159, 0.75], ["O", "2i", 0.1679, 0.0161, 0.4114], ["O", "2i", 0.2348, 0.4031, 0.6653], ["O", "2i", 0.3727, 0.6679, 0.4072], ["O", "2i", 0.3862, 0.9667, 0.1591], ["O", "2i", 0.4774, 0.3538, 0.122]], "relaxed_in": "r²SCAN", "starting_structure": "a measured one from the Crystallography Open Database"}, "ground_state": {"method": "r²SCAN", "program": "dft", "energy_above_hull_meV_per_atom": 0, "magnetic_order": "none"}, "notes_on_the_results": {"notes": ["The holes are so heavy that they may hop rather than move in bands, which the calculation assumes.", "The bands have a gap of 5.58 eV, against a gap of 5.58 eV without spin–orbit coupling.", "Within 0.3 eV of their top, the valence bands have maxima at Γ (one valley) and at Γ (one valley, 0.28 eV lower)."], "on_the_method": {"known_error": "In our only tests with gaps over 1 eV in r²SCAN, on three oxides and TiCoSb, whose gaps reach 2.2 eV, it fell short of all 14 measured coefficients, typically by a third."}}, "run_times": {"this_property": ["r²SCAN+SOC single point with band energies, 2 runs (22 atoms, 48 k-points): 47 s (bands at 92 k-points) and 1.7 min (bands at 242 k-points) on 16 vCPUs (AMD EPYC).", "BoltzTraP2, band interpolation and Boltzmann transport (22 atoms, 16 bands, 294 irreducible k-points): 5 s on 4 vCPUs (AMD EPYC).", "BoltzTraP2, band interpolation and search for valleys (22 atoms, 16 bands, 294 irreducible k-points): 2 s on 4 vCPUs (AMD EPYC).", "Together these used 40 vCPU-minutes."]}}